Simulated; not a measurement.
{"formula": "NiZr2Se4", "space_group": "C2/m", "property": "band gap", "method": {"name": "HSE06, without phonons or spin–orbit coupling", "program": "dft", "known_error": "In our tests HSE06 left no gap in two magnets that are measured to have one of about 1 eV or more."}, "notes": ["The calculation keeps the crystal's symmetry, so it could miss a gap that needs orbitals or charges to order, or atoms to pair.", "The remaining notes are on the crystal's structure and ground state.", "Without a U, r²SCAN can turn an insulating sulfide or selenide with moments into a metal, as r²SCAN did GaV₄S₈ in our tests, though most such metals had no gap in HSE06 either.", "r²SCAN can give a metal moments that are too large, or that the real one lacks, and can choose the wrong order."], "caution": "The crystal's structure or ground state is in some doubt; see the notes after the results.", "structure": {"cell": {"a": 13.798, "b": 3.725, "c": 6.448, "beta": 117.74}, "sites": [["Ni", "2a", 0, 0, 0], ["Zr", "4i", 0.2545, 0, 0.2494], ["Se", "4i", 0.1144, 0, 0.7871], ["Se", "4i", 0.3838, 0, 0.7197]], "relaxed_in": "r²SCAN", "starting_structure": "a calculated one from the Materials Project"}, "values": {"band_gap_eV": 0.0, "sizes_of_the_largest_moments_within_atomic_spheres_μB": {"Ni": 0.98}}, "ground_state": {"method": "r²SCAN", "program": "dft", "energy_above_hull_meV_per_atom": 99, "band_gap_eV": 0.0, "magnetic_order": "antiferromagnetic"}, "notes_on_the_results": {"notes": ["The valence and conduction bands overlap, by at least 0.59 eV.", "The remaining notes are on the crystal's structure and ground state.", "Another structure of this formula, one built by analogy with a form of NiZr₂S₄, in space group Cm, lies 72 meV per atom below the crystal."]}, "run_times": {"this_property": ["HSE06 single point with band energies, 2 runs (14 atoms, 54 k-points, bands at 10 k-points, spin-polarised): 2.0 to 2.3 min each on 16 vCPUs (Intel Xeon).", "PBEsol+U single point, 2 runs (14 atoms, 15 k-points, spin-polarised): 7 to 12 s each on 4 vCPUs (Intel Xeon).", "PBEsol+U search for the lowest filling of the orbitals (14 atoms, 15 k-points, spin-polarised, light settings): 87 s on 4 vCPUs (Intel Xeon).", "Together these used 76 vCPU-minutes."]}}